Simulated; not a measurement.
{"formula": "CaLaMo2O8", "space_group": "I-4", "property": "band gap and magnetic moments under pressure", "method": {"name": "r²SCAN+U (U = 2.7 eV on Mo), from cells of slightly less and more volume with the shape and atoms relaxed, at 0 K", "program": "dft", "known_error": "In our tests of r²SCAN on nine mostly stiff crystals without moments, the gap's dE/d ln V was on average 1.0 eV from the measured one and its dE/dP 7 meV per GPa, though a soft crystal's error per GPa can be many times that, and those tests say nothing of a magnet's slopes."}, "notes": ["The remaining notes are on the crystal's structure and ground state.", "The gap in r²SCAN+U may be too narrow, but a U on Mo or W can also open a gap in a crystal that is really a metal.", "r²SCAN+U can choose the wrong magnetic order, or give one to a crystal that really has none.", "A U can give moments to a compound with one d electron that really has none, as it does the metal SrVO₃, and VO₂, whose ions really pair."], "caution": "Some of these results are doubtful; see the notes after them.", "values": {"gap_slope_with_pressure_meV_per_GPa": -8.1, "gap_slope_with_log_volume_eV": 0.78, "least_direct_gap_slope_with_log_volume_eV": 0.67, "log_moment_slope_with_log_volume": 0.07, "hydrostatic_bulk_modulus_GPa": 95.8}, "structure": {"cell": {"a": 5.324, "c": 11.545}, "sites": [["Ca", "2a", 0, 0, 0], ["La", "2c", 0, 0.5, 0.25], ["Mo", "2b", 0, 0, 0.5], ["Mo", "2d", 0, 0.5, 0.75], ["O", "8g", 0.159, 0.2338, 0.4182], ["O", "8g", 0.1558, 0.7547, 0.8316]], "relaxed_in": "r²SCAN+U (U = 2.7 eV on Mo)", "starting_structure": "a calculated one from the Alexandria database"}, "ground_state": {"method": "r²SCAN+U", "program": "dft", "energy_above_hull_meV_per_atom": 30, "band_gap_eV": 1.02, "magnetic_order": "antiferromagnetic"}, "notes_on_the_results": {"notes": ["With 2% less and more volume (steps of 0.02 in ln V), and the shape and atoms relaxed, in the same magnetic order, the pressure changes by +2.00 and −1.83 GPa, which is a bulk modulus of 95.8 GPa. Each 1% of volume changes a by 0.25% and c by 0.50%.", "The r²SCAN+U gap changes by −15 meV when squeezed and by +16 meV when stretched, so dE/d ln V is 0.78 eV and dE/dP is −8.1 meV per GPa.", "The least direct gap changes by −13 meV when squeezed and by +14 meV when stretched, so its dE/d ln V is 0.67 eV and its dE/dP is −7.0 meV per GPa.", "The integral of the spin density's size, which is 0.09 μB per atom, changes by −0.15% when squeezed and by +0.14% when stretched, so d ln m/d ln V is 0.07.", "A slope of under 1 eV in the volume is within the method's error, so even its sign is unsure."]}, "run_times": {"this_property": ["r²SCAN+U relaxation in a fixed cell, 9 runs (24 atoms, 140 k-points, spin-polarised): from 83 s (4 steps) to 2.5 min (6 steps) on 16 vCPUs (AMD EPYC), summing to 18 min.", "r²SCAN+U single point with band energies, 3 runs (24 atoms, 140 k-points, spin-polarised): from 54 s (bands at 59 k-points) to 58 s (bands at 69 k-points) on 16 vCPUs (AMD EPYC), summing to 2.8 min.", "Together these used 5.6 vCPU-hours."]}}